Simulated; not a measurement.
{"formula": "Ti3Fe2In", "space_group": "P4/mmm", "property": "magnetic moments under pressure", "method": {"name": "r²SCAN, from cells of slightly less and more volume with the shape and atoms relaxed, at 0 K", "program": "dft", "known_error": "In our tests of r²SCAN on three strongly magnetic metals, the net moment's fall with pressure was within 12% of the measured one in two of them, but three times too small in YFe₂, and in 29 crystals whose d ln m/d ln V was 1 or more, another meta-GGA found no magnetic order in half, and typically differed by a factor of two in the rest."}, "notes": ["The remaining notes are on the crystal's structure and ground state.", "r²SCAN puts the magnetic metals Cr, Fe and Co too low in energy beside many of their compounds, so one that has been made can seem unstable, most of all where that element is among its competing phases.", "r²SCAN can give a metal moments that are too large, or that the real one lacks, and can choose the wrong order."], "caution": "The crystal's structure or ground state is in some doubt; see the notes after the results.", "structure": {"cell": {"a": 3.077, "c": 9.799}, "sites": [["Ti", "1a", 0, 0, 0], ["Ti", "2g", 0, 0, 0.2939], ["Fe", "2h", 0.5, 0.5, 0.1566], ["In", "1d", 0.5, 0.5, 0.5]], "relaxed_in": "r²SCAN", "starting_structure": "a guess, made by putting other elements into a known structure and scaling its cell"}, "values": {"log_moment_slope_with_log_volume": 2.2, "hydrostatic_bulk_modulus_GPa": 113}, "ground_state": {"method": "r²SCAN", "program": "dft", "energy_above_hull_meV_per_atom": 26, "magnetic_order": "ferrimagnetic", "kind_of_order_is_decided_in_this_method": false}, "notes_on_the_results": {"notes": ["With 2% less and more volume (steps of 0.02 in ln V), and the shape and atoms relaxed, in the same magnetic order, the pressure changes by +2.36 and −2.17 GPa, which is a bulk modulus of 113 GPa. Each 1% of volume changes a by 0.32% and c by 0.36%.", "The integral of the spin density's size, which is 1.19 μB per atom, changes by −4.41% when squeezed and by +4.38% when stretched, so d ln m/d ln V is 2.20. The net moment changes by −0.060 and +0.050 μB per formula unit.", "The remaining notes are on the crystal's structure and ground state.", "The magnetic order is undecided, since the lowest states are too close to rank with confidence."]}, "run_times": {"this_property": ["r²SCAN relaxation in a fixed cell, 7 runs (6 atoms, 972 k-points, spin-polarised): from 8 s (2 steps) to 17 s (4 steps) on 16 vCPUs (AMD EPYC), summing to 88 s."]}}